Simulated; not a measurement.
{"formula": "CdZnSn2Sb4", "space_group": "I-4", "property": "quasiparticle band gap", "method": {"name": "G₀W₀ from HSE06, without phonons or spin–orbit coupling", "program": "dft", "known_error": "In our tests on six crystals whose gaps in r²SCAN are too narrow to start from, G₀W₀ from HSE06 without spin–orbit coupling was 0.1 to 0.5 eV wider than the measured gap."}, "notes": ["Spin–orbit coupling on Sb and Sn can narrow the gap by tenths of an eV or more where their p or d states form a band edge, above all a degenerate one.", "The DFT code gives the quasiparticle levels, and our own scripts extrapolate them in plane waves and k-points and interpolate them onto a denser mesh of k-points."], "structure": {"cell": {"a": 6.395, "c": 12.79}, "sites": [["Cd", "2a", 0, 0, 0], ["Zn", "2c", 0, 0.5, 0.25], ["Sn", "2b", 0, 0, 0.5], ["Sn", "2d", 0, 0.5, 0.75], ["Sb", "8g", 0.2356, 0.2612, 0.1295]], "relaxed_in": "r²SCAN+rVV10", "starting_structure": "a calculated one from the Open Quantum Materials Database"}, "values": {"band_gap_eV": 0.35, "gap_type": "direct", "valence_top_at": "Γ", "conduction_bottom_at": "Γ", "least_direct_gap_eV": 0.35, "numerical_error_eV": 0.06, "quasiparticle_weight_at_valence_top": 0.75, "quasiparticle_weight_at_conduction_bottom": 0.76, "gap_between_the_same_states_in_HSE06_eV": 0.36, "gap_between_the_same_states_with_bare_exchange_eV": 4.4, "band_gap_with_spin_orbit_eV": null}, "ground_state": {"method": "r²SCAN+rVV10", "program": "dft", "energy_above_hull_meV_per_atom": 4, "band_gap_eV": 0.06, "band_gap_with_spin_orbit_eV": 0.0, "magnetic_order": "none"}, "notes_on_the_results": {"notes": ["On 64 k-points, with the screening and the empty bands cut off at 100 eV, G₀W₀'s gap is an unconverged 0.46 eV. Extrapolating the mesh, from 27 and 64 points, changes that by +0.02 eV. Extrapolating the basis, by runs with harder PAW files and cutoffs of up to 260 eV on a coarser mesh, and by a remainder that is fitted to higher cutoffs in small cells, changes it by −0.12 eV. The numerical error is about ±0.06 eV, mostly from the basis.", "Spin–orbit coupling leaves r²SCAN with little or no gap, so its effect isn't estimated.", "The gap with spin–orbit coupling isn't given. The coupling's effect is taken from r²SCAN's band edges, and without a hybrid the crystal has hardly any gap."]}, "run_times": {"this_property": ["G₀W₀@HSE06 quasiparticle energies with their ground state, 4 runs (8 atoms): from 32 s (4 k-points, 723 bands, 105 eV screening cutoff) to 1.9 min (4 k-points, 2,573 bands, 260 eV screening cutoff) on 16 vCPUs (AMD EPYC), summing to 4.1 min.", "G₀W₀@HSE06 quasiparticle energies with their ground state (8 atoms, 4×4×4 k-mesh, 654 bands, 100 eV screening cutoff): 71 s on 60 vCPUs (AMD EPYC).", "G₀W₀@HSE06 quasiparticle energies with their ground state (8 atoms, 4 k-points, 654 bands, 100 eV screening cutoff): 59 s on 4 vCPUs (AMD EPYC).", "r²SCAN+rVV10 single point with band energies (8 atoms, 200 k-points, bands at 11 k-points): 21 s on 4 vCPUs (AMD EPYC).", "r²SCAN single point, 2 runs (8 atoms): 11 s (32 k-points) and 42 s (432 k-points) on 4 vCPUs (AMD EPYC).", "r²SCAN single point with band energies (8 atoms, 200 k-points, bands at 146 k-points): 18 s on 16 vCPUs (AMD EPYC).", "r²SCAN single point with band energies, 3 runs (8 atoms, 200 k-points): from 16 s (bands at 4 k-points) to 20 s (bands at 2 k-points) on 4 vCPUs (AMD EPYC), summing to 53 s.", "r²SCAN+SOC single point with band energies (8 atoms, 128 k-points, with a search for the band edges over many further k-points): 76 s on 16 vCPUs (AMD EPYC).", "Together these used 2.9 vCPU-hours."]}}